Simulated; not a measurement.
{"series": "Selective deposition: a molecule's loss from a layer of SiMe₃(NHSiMe₃) [hexamethyldisilazane] on each surface, by H₂O [water]", "what_changes": "the surface", "about": "These values are gathered from the members' own records, and the series may have further members that aren't given here. A pair of members is compared in the methods that have both. The methods disagree on it if two put it in opposite orders, each by more than any stated margin, and it's otherwise too close to tell if one is within that margin. Signs are counted likewise. A percentage is null where the mean size is within the margin. Agreement between methods doesn't show that they're right.", "quantities": [{"quantity": "the energy of the fastest reaction's top, from the reactants, in eV", "methods_and_checks": ["Each member is the first loss from one small, full layer, of a molecule from its better-held half (or of the nearest pairs, for a disulfide). A molecule's going back as it came is left out of the losses by heat. Which sorts were searched depends on what lies near those molecules, such as a proton of the face's, so a difference between members may be their packings' doing. A lower path, or another reaction altogether, may exist. Plane-wave PAW DFT on slabs in the DFT code. Learned potentials proposed the structures, r²SCAN+rVV10 converged them, and any other method is a single point on those. Energies have no zero-point terms. The fastest of the searched reactions is taken for each member, by transition-state theory at 250 °C and 10 Pa, so its sort can change along the series. No rate can exceed the gas's collisions with a site. A star marks what is bound to the surface, and an amorphous face is one small patch, whose sites may not be typical. A product can fall back until its by-product leaves, or until a further step uses it up, which is assumed to take a second. An H atom that splits off an arriving molecule on a metal is assumed not to return. This method's transition states missed our check against measurements: r²SCAN+rVV10 put 18 of 19, mostly of small molecules on silicon and metals, lower against the gas than experiments do, and was off by 0.38 eV on average (76% of their mean size, or 3.7 decades in a rate at 250 °C), and rev-vdW-DF2 by 0.30 eV (59%). A second check judged r²SCAN+rVV10's mean errors by pass marks that we fixed beforehand. Its measurements are mostly of small molecules, and its desorptions mostly of weakly bound ones, near 200 K. The 55 free-energy barriers to desorption from metals were 22% off, mostly too high, which passes, but is no better than guessing one value for all (rev-vdW-DF2 was 30% off, mostly too low, and misses). Without Au and Ag r²SCAN+rVV10's error is 32%, which would miss. The 31 on bare oxides and graphite were 18% off, which passes (rev-vdW-DF2 was 29% off, and misses). The 20 prefactors of desorption were 1.5 decades off, mostly too high, which only just passes, but is no better than guessing one value for all. The 16 free-energy barriers to a first reaction on metals were 26% off, mostly too low, which misses (rev-vdW-DF2 was 26% off, mostly too low, and misses). The 14 free-energy barriers to a layer's decomposition on metals were 51% off, mostly too high, which misses, and is no better than guessing one value for all (rev-vdW-DF2 was 50% off, and misses). The worst was four times too high, in a perfect layer that left its fragments no free site, and 3 more layers gave no value. The 10 chances that a precursor reacts at a collision were 4.2 decades off, too high in 8, which misses, and is no better than guessing one value for all (rev-vdW-DF2 was 4.0 decades off, too high in 8, and misses). About half of those references are our estimates from the dose that saturates a face, whereas the calculation is for its best site. The 12 chances that H₂ or CH₄ reacts at a collision with a metal were 1.6 decades off, too high in 12, which passes (rev-vdW-DF2 was 1.0 decades off, too high in 10, and passes). The 43 full layers' densities were 27% off, which misses. On metals the outcome was right for 42 of 43 molecules that react on heating, and 18 of 27 that leave whole, which misses. Another 5 of its slowest cases hadn't ended. No rate was checked for a precursor of Mo, Ru or Hf, on a native oxide, or for any precursor on a layer. These are calculated steps on ideal slabs, and no forecast of whether or where a film grows, even where the methods agree. A rule that we built on such steps called 22 of 50 published cases of selective deposition rightly (44%), where always saying “no selectivity” gets 25."], "members": [{"member": "amorphous HfO₂ with 6.7 OH per nm²", "note": "C₃H₉OSi* + H₂O → C₃H₁₀OSi + OH*. In r²SCAN+rVV10 its products lie 0.40 eV above that top, which can matter more to its rate. ", "r²SCAN+rVV10": 0.07, "rev-vdW-DF2": 0.14, "optB88-vdW": 0.12, "HSE06-D3(BJ)": 0.2, "ωB97M-V": 0.15}, {"member": "bare Ru(0001)", "note": "C₆H₁₈NSi₂* + H₂O → SiMe₃(NHSiMe₃) + OH*. In r²SCAN+rVV10 its products lie 0.50 eV above that top, which can matter more to its rate. Its cell is the wider one. The layer is crowded, in that its weakest molecule gains 0.3 eV less than a lone one in r²SCAN+rVV10. Any one molecule's loss can relieve that, so a fast loss may only thin the layer. ", "r²SCAN+rVV10": 0.25, "rev-vdW-DF2": 0.42, "optB88-vdW": 0.36}, {"member": "bare W(110)", "note": "C₆H₁₈NSi₂* + H₂O → SiMe₃(NHSiMe₃) + OH*. A stretch of its way has no located saddle, and a higher one may lie there. Its cell is the wider one. The face has rearranged under the bound molecule, in that 1 of its W–N bonds parted. The binding includes that, and no barrier to it was searched for. The layer is crowded, in that its weakest molecule gains 0.3 eV less than a lone one in r²SCAN+rVV10. Any one molecule's loss can relieve that, so a fast loss may only thin the layer. Of the layer's molecules, 1 broke further as it was packed. Only the others were tried, and the best held of those where the better-held half has none. ", "r²SCAN+rVV10": 0.33, "rev-vdW-DF2": 0.23, "optB88-vdW": 0.03}], "agreement": {"margin": 0.03, "all methods": {"on_each_member's_sign": {"agree": 2, "disagree": 0, "too_close_to_tell": 1}, "on_each_pair's_order": {"agree": 1, "disagree": 2}}, "rev-vdW-DF2 against r²SCAN+rVV10": {"on_each_member's_sign": {"agree": 3, "disagree": 0}, "on_each_pair's_order": {"agree": 2, "disagree": 1}, "mean_difference": 0.0467, "mean_absolute_difference_as_percent_of_the_mean_size": 52.3, "mean_absolute_difference_in_changes_between_members_as_percent_of_their_mean_size": 103.8}, "optB88-vdW against r²SCAN+rVV10": {"on_each_member's_sign": {"agree": 2, "disagree": 0, "too_close_to_tell": 1}, "on_each_pair's_order": {"agree": 1, "disagree": 2}, "mean_difference": -0.0467, "mean_absolute_difference_as_percent_of_the_mean_size": 70.8, "mean_absolute_difference_in_changes_between_members_as_percent_of_their_mean_size": 157.7}}}, {"quantity": "the fastest reaction's barrier from the bound molecule, in eV", "methods_and_checks": ["Each member is the first loss from one small, full layer, of a molecule from its better-held half (or of the nearest pairs, for a disulfide). A molecule's going back as it came is left out of the losses by heat. Which sorts were searched depends on what lies near those molecules, such as a proton of the face's, so a difference between members may be their packings' doing. A lower path, or another reaction altogether, may exist. Plane-wave PAW DFT on slabs in the DFT code. Learned potentials proposed the structures, r²SCAN+rVV10 converged them, and any other method is a single point on those. Energies have no zero-point terms. The fastest of the searched reactions is taken for each member, by transition-state theory at 250 °C and 10 Pa, so its sort can change along the series. No rate can exceed the gas's collisions with a site. A star marks what is bound to the surface, and an amorphous face is one small patch, whose sites may not be typical. A product can fall back until its by-product leaves, or until a further step uses it up, which is assumed to take a second. An H atom that splits off an arriving molecule on a metal is assumed not to return. This method's transition states missed our check against measurements: r²SCAN+rVV10 put 18 of 19, mostly of small molecules on silicon and metals, lower against the gas than experiments do, and was off by 0.38 eV on average (76% of their mean size, or 3.7 decades in a rate at 250 °C), and rev-vdW-DF2 by 0.30 eV (59%). A second check judged r²SCAN+rVV10's mean errors by pass marks that we fixed beforehand. Its measurements are mostly of small molecules, and its desorptions mostly of weakly bound ones, near 200 K. The 55 free-energy barriers to desorption from metals were 22% off, mostly too high, which passes, but is no better than guessing one value for all (rev-vdW-DF2 was 30% off, mostly too low, and misses). Without Au and Ag r²SCAN+rVV10's error is 32%, which would miss. The 31 on bare oxides and graphite were 18% off, which passes (rev-vdW-DF2 was 29% off, and misses). The 20 prefactors of desorption were 1.5 decades off, mostly too high, which only just passes, but is no better than guessing one value for all. The 16 free-energy barriers to a first reaction on metals were 26% off, mostly too low, which misses (rev-vdW-DF2 was 26% off, mostly too low, and misses). The 14 free-energy barriers to a layer's decomposition on metals were 51% off, mostly too high, which misses, and is no better than guessing one value for all (rev-vdW-DF2 was 50% off, and misses). The worst was four times too high, in a perfect layer that left its fragments no free site, and 3 more layers gave no value. The 10 chances that a precursor reacts at a collision were 4.2 decades off, too high in 8, which misses, and is no better than guessing one value for all (rev-vdW-DF2 was 4.0 decades off, too high in 8, and misses). About half of those references are our estimates from the dose that saturates a face, whereas the calculation is for its best site. The 12 chances that H₂ or CH₄ reacts at a collision with a metal were 1.6 decades off, too high in 12, which passes (rev-vdW-DF2 was 1.0 decades off, too high in 10, and passes). The 43 full layers' densities were 27% off, which misses. On metals the outcome was right for 42 of 43 molecules that react on heating, and 18 of 27 that leave whole, which misses. Another 5 of its slowest cases hadn't ended. No rate was checked for a precursor of Mo, Ru or Hf, on a native oxide, or for any precursor on a layer. These are calculated steps on ideal slabs, and no forecast of whether or where a film grows, even where the methods agree. A rule that we built on such steps called 22 of 50 published cases of selective deposition rightly (44%), where always saying “no selectivity” gets 25."], "members": [{"member": "amorphous HfO₂ with 6.7 OH per nm²", "note": "C₃H₉OSi* + H₂O → C₃H₁₀OSi + OH*. In r²SCAN+rVV10 its products lie 0.40 eV above that top, which can matter more to its rate. ", "r²SCAN+rVV10": 1.08, "rev-vdW-DF2": 0.99, "optB88-vdW": 1.07, "HSE06-D3(BJ)": 1.09, "ωB97M-V": 1.17}, {"member": "bare Ru(0001)", "note": "C₆H₁₈NSi₂* + H₂O → SiMe₃(NHSiMe₃) + OH*. In r²SCAN+rVV10 its products lie 0.50 eV above that top, which can matter more to its rate. Its cell is the wider one. The layer is crowded, in that its weakest molecule gains 0.3 eV less than a lone one in r²SCAN+rVV10. Any one molecule's loss can relieve that, so a fast loss may only thin the layer. ", "r²SCAN+rVV10": 0.81, "rev-vdW-DF2": 0.88, "optB88-vdW": 0.85}, {"member": "bare W(110)", "note": "C₆H₁₈NSi₂* + H₂O → SiMe₃(NHSiMe₃) + OH*. A stretch of its way has no located saddle, and a higher one may lie there. Its cell is the wider one. The face has rearranged under the bound molecule, in that 1 of its W–N bonds parted. The binding includes that, and no barrier to it was searched for. The layer is crowded, in that its weakest molecule gains 0.3 eV less than a lone one in r²SCAN+rVV10. Any one molecule's loss can relieve that, so a fast loss may only thin the layer. Of the layer's molecules, 1 broke further as it was packed. Only the others were tried, and the best held of those where the better-held half has none. ", "r²SCAN+rVV10": 1.02, "rev-vdW-DF2": 0.8, "optB88-vdW": 0.67}], "agreement": {"margin": 0.03, "all methods": {"on_each_member's_sign": {"agree": 3, "disagree": 0}, "on_each_pair's_order": {"agree": 2, "disagree": 1}}, "rev-vdW-DF2 against r²SCAN+rVV10": {"on_each_member's_sign": {"agree": 3, "disagree": 0}, "on_each_pair's_order": {"agree": 2, "disagree": 1}, "mean_difference": -0.08, "mean_absolute_difference_as_percent_of_the_mean_size": 13.1, "mean_absolute_difference_in_changes_between_members_as_percent_of_their_mean_size": 107.4}, "optB88-vdW against r²SCAN+rVV10": {"on_each_member's_sign": {"agree": 3, "disagree": 0}, "on_each_pair's_order": {"agree": 2, "disagree": 1}, "mean_difference": -0.107, "mean_absolute_difference_as_percent_of_the_mean_size": 13.7, "mean_absolute_difference_in_changes_between_members_as_percent_of_their_mean_size": 144.4}}}, {"quantity": "the fastest reaction's effective free-energy barrier G at 250 °C and 10 Pa, in eV, such that its rate for a site is (kT/h) exp(−G/kT)", "methods_and_checks": ["Each member is the first loss from one small, full layer, of a molecule from its better-held half (or of the nearest pairs, for a disulfide). A molecule's going back as it came is left out of the losses by heat. Which sorts were searched depends on what lies near those molecules, such as a proton of the face's, so a difference between members may be their packings' doing. A lower path, or another reaction altogether, may exist. Plane-wave PAW DFT on slabs in the DFT code. Learned potentials proposed the structures, r²SCAN+rVV10 converged them, and any other method is a single point on those. Energies have no zero-point terms. The fastest of the searched reactions is taken for each member, by transition-state theory at 250 °C and 10 Pa, so its sort can change along the series. No rate can exceed the gas's collisions with a site. A star marks what is bound to the surface, and an amorphous face is one small patch, whose sites may not be typical. A product can fall back until its by-product leaves, or until a further step uses it up, which is assumed to take a second. An H atom that splits off an arriving molecule on a metal is assumed not to return. This method's transition states missed our check against measurements: r²SCAN+rVV10 put 18 of 19, mostly of small molecules on silicon and metals, lower against the gas than experiments do, and was off by 0.38 eV on average (76% of their mean size, or 3.7 decades in a rate at 250 °C), and rev-vdW-DF2 by 0.30 eV (59%). A second check judged r²SCAN+rVV10's mean errors by pass marks that we fixed beforehand. Its measurements are mostly of small molecules, and its desorptions mostly of weakly bound ones, near 200 K. The 55 free-energy barriers to desorption from metals were 22% off, mostly too high, which passes, but is no better than guessing one value for all (rev-vdW-DF2 was 30% off, mostly too low, and misses). Without Au and Ag r²SCAN+rVV10's error is 32%, which would miss. The 31 on bare oxides and graphite were 18% off, which passes (rev-vdW-DF2 was 29% off, and misses). The 20 prefactors of desorption were 1.5 decades off, mostly too high, which only just passes, but is no better than guessing one value for all. The 16 free-energy barriers to a first reaction on metals were 26% off, mostly too low, which misses (rev-vdW-DF2 was 26% off, mostly too low, and misses). The 14 free-energy barriers to a layer's decomposition on metals were 51% off, mostly too high, which misses, and is no better than guessing one value for all (rev-vdW-DF2 was 50% off, and misses). The worst was four times too high, in a perfect layer that left its fragments no free site, and 3 more layers gave no value. The 10 chances that a precursor reacts at a collision were 4.2 decades off, too high in 8, which misses, and is no better than guessing one value for all (rev-vdW-DF2 was 4.0 decades off, too high in 8, and misses). About half of those references are our estimates from the dose that saturates a face, whereas the calculation is for its best site. The 12 chances that H₂ or CH₄ reacts at a collision with a metal were 1.6 decades off, too high in 12, which passes (rev-vdW-DF2 was 1.0 decades off, too high in 10, and passes). The 43 full layers' densities were 27% off, which misses. On metals the outcome was right for 42 of 43 molecules that react on heating, and 18 of 27 that leave whole, which misses. Another 5 of its slowest cases hadn't ended. No rate was checked for a precursor of Mo, Ru or Hf, on a native oxide, or for any precursor on a layer. These are calculated steps on ideal slabs, and no forecast of whether or where a film grows, even where the methods agree. A rule that we built on such steps called 22 of 50 published cases of selective deposition rightly (44%), where always saying “no selectivity” gets 25."], "members": [{"member": "amorphous HfO₂ with 6.7 OH per nm²", "note": "C₃H₉OSi* + H₂O → C₃H₁₀OSi + OH*. In r²SCAN+rVV10 its products lie 0.40 eV above that top, which can matter more to its rate. In r²SCAN+rVV10 that rate is 10^-0.0 s⁻¹. ", "r²SCAN+rVV10": 1.35, "rev-vdW-DF2": 1.42, "optB88-vdW": 1.41, "HSE06-D3(BJ)": 1.49, "ωB97M-V": 1.43}, {"member": "bare Ru(0001)", "note": "C₆H₁₈NSi₂* + H₂O → SiMe₃(NHSiMe₃) + OH*. In r²SCAN+rVV10 its products lie 0.50 eV above that top, which can matter more to its rate. In r²SCAN+rVV10 that rate is 10^-0.5 s⁻¹. Its cell is the wider one. The layer is crowded, in that its weakest molecule gains 0.3 eV less than a lone one in r²SCAN+rVV10. Any one molecule's loss can relieve that, so a fast loss may only thin the layer. ", "r²SCAN+rVV10": 1.41, "rev-vdW-DF2": 1.57, "optB88-vdW": 1.51}, {"member": "bare W(110)", "note": "C₆H₁₈NSi₂* + H₂O → SiMe₃(NHSiMe₃) + OH*. A stretch of its way has no located saddle, and a higher one may lie there. In r²SCAN+rVV10 that rate is 10^-0.2 s⁻¹. Its cell is the wider one. The face has rearranged under the bound molecule, in that 1 of its W–N bonds parted. The binding includes that, and no barrier to it was searched for. The layer is crowded, in that its weakest molecule gains 0.3 eV less than a lone one in r²SCAN+rVV10. Any one molecule's loss can relieve that, so a fast loss may only thin the layer. Of the layer's molecules, 1 broke further as it was packed. Only the others were tried, and the best held of those where the better-held half has none. ", "r²SCAN+rVV10": 1.37, "rev-vdW-DF2": 1.27, "optB88-vdW": 1.07}], "agreement": {"margin": 0.05, "all methods": {"on_each_member's_sign": {"agree": 3, "disagree": 0}, "on_each_pair's_order": {"agree": 1, "disagree": 0, "too_close_to_tell": 2}}, "rev-vdW-DF2 against r²SCAN+rVV10": {"on_each_member's_sign": {"agree": 3, "disagree": 0}, "on_each_pair's_order": {"agree": 1, "disagree": 0, "too_close_to_tell": 2}, "mean_difference": 0.0433, "mean_absolute_difference_as_percent_of_the_mean_size": 8.0, "mean_absolute_difference_in_changes_between_members_as_percent_of_their_mean_size": null}, "optB88-vdW against r²SCAN+rVV10": {"on_each_member's_sign": {"agree": 3, "disagree": 0}, "on_each_pair's_order": {"agree": 1, "disagree": 0, "too_close_to_tell": 2}, "mean_difference": -0.0467, "mean_absolute_difference_as_percent_of_the_mean_size": 11.1, "mean_absolute_difference_in_changes_between_members_as_percent_of_their_mean_size": null}}}]}